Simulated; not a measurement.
{"formula": "LiPd4HgP", "space_group": "P4/mmm", "property": "band gap", "method": {"name": "HSE06, without phonons or spin–orbit coupling, but for the values that name the coupling", "program": "dft", "known_error": "In our tests HSE06 closed several narrow gaps, of up to 0.3 eV, and an optical one of 0.75 eV. A zero can also be false where the real crystal has a lower symmetry."}, "values": {"band_gap_eV": 0.0, "band_gap_with_spin_orbit_eV": 0.0}, "structure": {"cell": {"a": 3.947, "c": 6.967}, "sites": [["Li", "1a", 0, 0, 0], ["Pd", "4i", 0, 0.5, 0.2998], ["Hg", "1c", 0.5, 0.5, 0], ["P", "1b", 0, 0, 0.5]], "relaxed_in": "r²SCAN", "starting_structure": "a calculated one, made by putting other elements into a structure from the Materials Project or the Crystallography Open Database and relaxing it with the learned potential PET-OMat"}, "ground_state": {"method": "r²SCAN", "program": "dft", "energy_above_hull_meV_per_atom": 19, "band_gap_eV": 0.0, "band_gap_with_spin_orbit_eV": 0.0, "magnetic_order": "none"}, "notes_on_the_results": {"notes": ["When HSE06 is made self-consistent with spin–orbit coupling, there is still no gap."]}, "run_times": {"this_property": ["HSE06 single point with band energies (7 atoms, 128 k-points, bands at 3 k-points): 30 s on 16 vCPUs (Intel Xeon).", "r²SCAN+SOC single point with band energies (7 atoms, 294 k-points, with a search for the band edges over many further k-points): 8 s on 16 vCPUs (Intel Xeon).", "HSE06+SOC single point (7 atoms, 128 k-points): 64 s on 16 vCPUs (Intel Xeon).", "Together these used 27 vCPU-minutes."]}}